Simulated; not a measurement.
{"formula": "CaH2", "space_group": "Pnma", "property": "relaxed structure and ground state", "method": {"name": "SCAN", "program": "VASP 6.6.1", "in_general": "The crystal is relaxed with density functional theory in VASP, a plane-wave PAW code, using SCAN, a meta-GGA functional, with spin. DFT starts from a learned potential's guess (PET-MAD or PET-OMat) where that lies near the starting structure, and from the starting structure too where the guess goes far. A few collinear magnetic orders are tried wherever a moment survives, and the relaxation keeps the starting symmetry unless such an order lowers it. All this is at 0 K, for perfectly ordered crystals, without zero-point energy, spin–orbit coupling, a Hubbard U or long-range dispersion forces. VASP gives the energies, forces and stresses, and our own optimiser moves the atoms and the cell, with the stress corrected for the finite cutoff."}, "values": {"volume_Å3_per_atom": 11.69, "density_g_per_cm3": 1.99, "formation_energy_eV_per_atom": -0.678, "band_gap_eV": 3.5, "least_direct_gap_eV": 4.21, "magnetic_order": "none"}, "structure": {"cell": {"a": 5.868, "b": 3.546, "c": 6.742}, "sites": [["Ca", "4c", 0.239, 0.25, 0.1108], ["H", "4c", 0.3552, 0.25, 0.4275], ["H", "4c", 0.4739, 0.25, 0.8235]], "relaxed_in": "SCAN", "starting_structure": "a measured one from the Crystallography Open Database", "before_relaxation": {"space_group": "Pnma", "cell": {"a": 5.97, "b": 3.602, "c": 6.834}, "sites": [["Ca", "4c", 0.2396, 0.25, 0.1099], ["H", "4c", 0.362, 0.25, 0.428], ["H", "4c", 0.471, 0.25, 0.828]]}}, "measured": ["Measured at 150 K: a = 5.970 Å, b = 3.602 Å and c = 6.834 Å (Lang et al., Journal of the American Chemical Society, 2010; COD 4103660). The relaxed volume is 4.5% smaller. In the measured cell, the relaxed fractional coordinates put every atom within 0.05 Å of its measured place."], "notes_on_the_results": {"notes": ["Relaxed CaH₂: space group Pnma, 12 atoms in the primitive cell, 11.69 Å³ per atom, 1.99 g/cm³", "Neighbours: Ca has 9 H at 2.23 to 2.60 Å. H1 has 4 Ca (2 at 2.23, 1 at 2.24 and 1 at 2.27 Å). H2 has 5 Ca (1 at 2.38, 2 at 2.49 and 2 at 2.60 Å). The shortest Ca–Ca distance is 3.48 Å.", "Formation energy: −0.678 eV per atom, from fcc Ca (space group Fm-3m) and H₂ molecules.", "Magnetism: no moments survive from a start with parallel spins.", "Band gap (SCAN): 3.50 eV, indirect, from a point near k = (0.33, 0, 0) to a point near k = (0.43, 0.38, 0). The least direct gap is 4.21 eV, at a point near k = (0.2, 0, 0.32). Here k is in the reciprocal axes of the conventional cell."]}, "run_times": {"this_calculation": ["VASP, SCAN single point, 2 runs (12 atoms): 76 s (45 k-points, spin-polarised, light settings) and 89 s (144 k-points) on 4 vCPUs (AMD EPYC).", "The learned potential PET-OMat, finite-difference Hessian to precondition DFT's relaxation (12 atoms): 12 s on 4 vCPUs (AMD EPYC).", "VASP, SCAN relaxation (12 atoms, 45 k-points, 3 steps): 2.4 min on 4 vCPUs (AMD EPYC).", "VASP, SCAN single point with band energies (12 atoms, 60 k-points, bands at 140 k-points): 6.3 min on 4 vCPUs (AMD EPYC).", "Together these used 47 vCPU-minutes."]}}